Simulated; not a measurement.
{"material": "amorphous Hf₃₀Zr₂₅Ti₂₃Al₂₂ oxide", "family": "amorphous high-κ oxides", "design": {"base": "Zr", "second": "Al", "second_percent": 22, "third": "Ti", "third_percent": 23, "fourth": "Hf", "fourth_percent": 30, "nitrogen": 0}, "nominal_atomic_percent": {"Al": 7.61, "Hf": 10.38, "O": 65.4, "Ti": 7.96, "Zr": 8.65}, "method": "One cell of this glass, which learned potentials quenched from the melt and DFT then relaxed. One cell's values scatter about the glass's. Springs kept the hot anions from pairing. So fast a quench leaves more disorder than a real glass has, and the composition may really crystallise or unmix. VASP then calculated the cells in r²SCAN+rVV10 at one k-point, without spin. A learned potential proposes how the ions follow a strain or a field, and directions in which it slides are pinned. That can leave one cell's modulus a fifth too high. The moduli are Voigt's averages, an upper bound. Neighbours are counted within 1.32 times the cation's usual distance to its three nearest anions, and their means are over the cations. The mean bond length averages each kind of bond's median. The formation energy is from the elements' crystals and molecules, with no correction. The electrons' responses are plain r²SCAN's. The spectrum is of independent electrons on a finer mesh, with the empty bands raised by HSE06's shift. Tauc's line is fitted where α is 30,000 to 200,000 per cm, and no gap is given where it ends well below the cells' lowest transitions. The index is at 633 nm, from ε∞ in a finite field, with that spectrum's dispersion.", "check_against_measurements": {"summary": "Against measurements on dense films and bulk glasses of oxides and oxynitrides, this method's mean error, and its root-mean-square error in a change, were: density 1% low and 5% (45 cases); Young's modulus 18% low and 21% (29 cases); index 1% high and 3% (34 cases); dielectric constant κ 3% low and 37% (76 cases); Tauc gap 13% low and 23% (31 cases, and 1 with no value). Over amorphous materials of all sorts, they were 1% high and 2% for 50 bond lengths, and 1% high and 13% for 53 coordination numbers. No formation energy or thermal conductivity was compared.", "properties": {"density": {"bar": "met", "least_change_taken_as_resolved": "12%"}, "Young's modulus": {"bar": "missed, with an error in a change of 21% (23% among films), against a bar of 11% and 64% for predicting no change", "least_change_taken_as_resolved": "26%"}, "refractive index": {"bar": "missed, with an error in a change of 4.1% among films, against a bar of 3.5% and 19% for predicting no change", "least_change_taken_as_resolved": "7%"}, "dielectric constant κ": {"bar": "missed, with an error in a change of 37% (45% among films), against a bar of 15% and 90% for predicting no change", "least_change_taken_as_resolved": "57%"}, "Tauc gap": {"bar": "missed, with an error in a change of 23%, against a bar of 9% and 39% for predicting no change", "least_change_taken_as_resolved": "26%"}, "mean bond length": {"bar": "missed, with an error in a change of 2.7% among films, against a bar of 2% and 22% for predicting no change", "least_change_taken_as_resolved": "4%"}, "mean coordination number": {"bar": "missed, with an error in a change of 13% (15% among films), against a bar of 10% and 69% for predicting no change", "least_change_taken_as_resolved": "17%"}}}, "atoms_in_the_cell": {"Al": 8, "Hf": 10, "O": 64, "Ti": 8, "Zr": 8}, "density_g_per_cm3": 5.911, "youngs_modulus_gpa": 138.188, "mean_coordination": 5.765, "mean_bond_length_angstrom": 2.02, "formation_energy_ev_per_atom": -3.495, "bulk_modulus_gpa": 124.766, "shear_modulus_gpa": 52.527, "failures": [], "structure_from_the_learned_potential": {"cubic_cell_side_angstrom": 10.525, "positions_angstrom": {"Al": [[7.997, 8.457, 0.901], [4.47, 10.209, 3.619], [6.44, 6.37, 7.111], [6.478, 7.804, 4.467], [6.6, 7.213, 9.635], [1.632, 6.798, 7.475], [7.07, 0.824, 2.022], [10.181, 0.954, 6.66]], "Hf": [[1.905, 10.004, 8.213], [7.38, 3.057, 7.035], [9.163, 2.781, 3.1], [10.434, 4.423, 6.249], [10.463, 6.293, 3.077], [1.589, 0.233, 4.309], [2.546, 2.593, 7.166], [7.024, 5.062, 1.829], [2.875, 0.415, 0.616], [5.334, 1.213, 9.201]], "O": [[5.165, 8.468, 3.447], [6.325, 4.108, 3.677], [10.425, 0.019, 8.133], [9.398, 9.509, 0.173], [3.6, 9.792, 1.996], [4.496, 1.813, 0.497], [0.398, 4.338, 9.415], [7.737, 9.074, 4.745], [0.821, 4.673, 1.945], [8.859, 4.864, 2.815], [0.446, 2.522, 6.592], [7.541, 9.614, 2.107], [5.474, 7.434, 5.981], [5.643, 0.948, 3.045], [3.083, 4.37, 10.097], [9.381, 7.783, 2.013], [1.422, 7.433, 2.045], [1.869, 1.623, 8.983], [2.097, 0.661, 6.457], [0.581, 2.263, 3.678], [10.25, 10.481, 5.199], [6.481, 4.75, 6.322], [8.208, 4.543, 0.072], [6.793, 2.823, 8.945], [8.942, 4.192, 7.617], [3.659, 3.483, 5.491], [7.083, 0.909, 0.137], [7.026, 6.458, 3.463], [7.695, 6.519, 8.435], [3.502, 8.979, 7.445], [9.265, 1.812, 9.428], [7.349, 2.759, 1.806], [3.324, 1.189, 3.928], [4.33, 2.301, 7.932], [7.119, 6.845, 0.763], [2.809, 6.808, 6.136], [9.734, 2.493, 1.192], [8.381, 0.998, 3.374], [6.255, 1.952, 5.662], [8.452, 1.295, 6.839], [1.903, 4.618, 6.963], [7.156, 8.84, 9.851], [5.268, 6.512, 8.674], [3.798, 10.425, 9.467], [0.921, 8.437, 7.196], [8.694, 3.517, 5.109], [6.479, 0.092, 8.034], [2.808, 9.103, 4.38], [0.608, 10.165, 2.626], [8.392, 9.164, 7.237], [7.745, 6.798, 5.883], [1.53, 9.587, 10.32], [2.404, 6.839, 9.019], [3.598, 3.653, 2.715], [10.428, 6.239, 7.353], [9.648, 5.83, 4.938], [1.999, 2.251, 1.193], [10.335, 7.096, 10.12], [5.083, 10.041, 5.402], [10.37, 8.045, 4.335], [3.659, 6.139, 3.784], [5.4, 4.591, 0.753], [1.331, 4.813, 4.374], [4.068, 7.055, 0.747]], "Ti": [[0.345, 8.397, 0.659], [3.987, 3.524, 0.878], [3.765, 6.088, 9.789], [2.937, 5.217, 5.162], [7.728, 5.221, 4.755], [1.709, 3.426, 2.782], [3.908, 8.479, 5.877], [8.003, 2.639, 10.503]], "Zr": [[9.365, 5.559, 9.217], [0.546, 2.621, 10.182], [5.025, 2.628, 4.17], [3.451, 7.686, 2.52], [8.482, 10.313, 8.985], [6.954, 10.49, 6.08], [9.59, 7.891, 6.193], [9.306, 9.605, 3.346]]}}, "structure_relaxed_by_dft": {"cubic_cell_side_angstrom": 10.514, "positions_angstrom": {"Al": [[7.989, 8.45, 0.889], [4.47, 10.202, 3.615], [6.424, 6.358, 7.096], [6.474, 7.793, 4.46], [6.575, 7.208, 9.623], [1.632, 6.746, 7.474], [7.07, 0.837, 2.031], [10.171, 0.956, 6.659]], "Hf": [[1.91, 9.987, 8.206], [7.363, 3.058, 7.03], [9.163, 2.78, 3.111], [10.419, 4.421, 6.242], [10.449, 6.285, 3.08], [1.589, 0.239, 4.315], [2.543, 2.603, 7.166], [7.021, 5.049, 1.82], [2.863, 0.419, 0.618], [5.332, 1.209, 9.204]], "O": [[5.17, 8.466, 3.438], [6.323, 4.102, 3.665], [10.421, 0.012, 8.123], [9.393, 9.484, 0.155], [3.604, 9.785, 1.991], [4.49, 1.801, 0.511], [0.387, 4.333, 9.373], [7.73, 9.061, 4.732], [0.813, 4.654, 1.947], [8.852, 4.859, 2.812], [0.449, 2.523, 6.581], [7.553, 9.62, 2.092], [5.462, 7.422, 5.969], [5.638, 0.952, 3.044], [3.054, 4.359, 10.099], [9.373, 7.778, 2.009], [1.421, 7.414, 2.039], [1.858, 1.622, 8.977], [2.102, 0.665, 6.456], [0.588, 2.258, 3.696], [10.242, 10.457, 5.206], [6.456, 4.742, 6.307], [8.197, 4.528, 0.073], [6.786, 2.81, 8.941], [8.917, 4.199, 7.597], [3.628, 3.471, 5.487], [7.078, 0.915, 0.144], [7.015, 6.453, 3.446], [7.676, 6.525, 8.417], [3.51, 8.959, 7.446], [9.27, 1.814, 9.41], [7.357, 2.759, 1.819], [3.324, 1.192, 3.927], [4.32, 2.324, 7.953], [7.127, 6.833, 0.753], [2.789, 6.813, 6.118], [9.722, 2.471, 1.198], [8.374, 0.999, 3.393], [6.246, 1.948, 5.659], [8.445, 1.3, 6.846], [1.899, 4.644, 6.97], [7.137, 8.835, 9.837], [5.254, 6.475, 8.657], [3.781, 10.425, 9.45], [0.931, 8.41, 7.195], [8.683, 3.512, 5.102], [6.468, 0.099, 8.019], [2.81, 9.102, 4.371], [0.614, 10.161, 2.621], [8.384, 9.158, 7.221], [7.729, 6.785, 5.861], [1.528, 9.578, 10.313], [2.401, 6.838, 9.02], [3.6, 3.654, 2.714], [10.409, 6.231, 7.349], [9.634, 5.826, 4.936], [1.993, 2.241, 1.208], [10.325, 7.08, 10.109], [5.078, 10.032, 5.392], [10.372, 8.032, 4.321], [3.659, 6.148, 3.777], [5.398, 4.572, 0.733], [1.326, 4.819, 4.375], [4.083, 7.04, 0.74]], "Ti": [[0.351, 8.381, 0.659], [3.983, 3.516, 0.881], [3.756, 6.066, 9.78], [2.942, 5.224, 5.154], [7.714, 5.219, 4.739], [1.713, 3.419, 2.792], [3.903, 8.473, 5.869], [8.007, 2.63, 10.494]], "Zr": [[9.342, 5.555, 9.2], [0.547, 2.627, 10.174], [5.024, 2.623, 4.175], [3.448, 7.694, 2.504], [8.476, 10.307, 8.973], [6.955, 10.484, 6.07], [9.599, 7.898, 6.192], [9.295, 9.597, 3.339]]}}, "run_times": ["melt and quench on the learned potential PET-MAD-S 1.6 (with VASP's single points, to correct its pressure), 6 runs (98 to 101 atoms): 4,813 to 8,965 s each on 4 vCPUs (AMD EPYC).", "r²SCAN+rVV10 relaxation in VASP, 6 runs (98 to 101 atoms): 268 to 5,506 s each on 16 vCPUs (AMD EPYC, Intel Xeon).", "r²SCAN response to a field in VASP, 3 runs (101 atoms): 1,246 to 2,252 s each on 16 vCPUs (AMD EPYC).", "r²SCAN+rVV10 force constants in VASP, 3 runs (101 atoms): 661 to 1,048 s each on 16 vCPUs (AMD EPYC, Intel Xeon).", "r²SCAN+rVV10 elastic constants in VASP, 5 runs (98 to 101 atoms): 967 to 1,787 s each on 16 vCPUs (AMD EPYC, Intel Xeon).", "HSE06 levels in VASP, 3 runs (101 atoms): 186 to 379 s each on 16 vCPUs (AMD EPYC, Intel Xeon).", "r²SCAN optical spectrum in VASP, 3 runs (101 atoms): 613 to 1,047 s each on 16 vCPUs (AMD EPYC)."]}